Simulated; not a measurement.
{"material": "Si₀.₄₆₈₇₅Ge₀.₄₀₆₂₅Sn₀.₁₂₅/Ge on Ge(001)", "family": "junctions of silicon, germanium and tin", "design": {"substrate": "Ge", "face": "001", "first": "Si0.46875Ge0.40625Sn0.125", "second": "Ge"}, "junction": "Si₀.₄₆₈₇₅Ge₀.₄₀₆₂₅Sn₀.₁₂₅/Ge on Ge(001)", "substrate": "Ge", "face": "001", "method": "VASP 6.6.1, with our DFT code for larger cells. Each layer is strained to the substrate's lattice and relaxed in r²SCAN+rVV10. Its band edges are HSE06's, plus the shift that spin–orbit coupling gives the valence edge in r²SCAN. A superlattice of the two, relaxed in r²SCAN, lines them up. An alloy's conduction edge is the centre of its lowest unfolded valley. An alloy's valence edge comes from the centre of its cell's three top levels, split again by the standard three-band formula, with its parents' calculated splitting under this strain and the cell's own strength of spin–orbit coupling. For the first layer, our DFT code then relaxed the small cell and several random ones of 256 atoms in r²SCAN+rVV10, under the same strain, and calculated their levels in HSE06. The random cells' mean edges take the place of the small cell's. They are lined up with that cell by the mean potential at their atoms. The two programs' energies are matched at the small cell's highest filled and lowest empty levels, and our DFT code's unfolded weights are scaled to match VASP's in the small cell. The superlattice, the spin–orbit shift and the structures that are shown are the small cell's. In each random cell, the top levels that the strain leaves within 0.1 eV of the highest are averaged and split again, and a valley's centre leaves out levels over 1 eV above its median.", "check_against_measurements": {"summary": "Against 19 measured junctions on (001), the barrier for holes missed by 0.10 eV on average, which passed narrowly. Most were measured by only one laboratory each, 17 have pure silicon as one side, and only three differ in tin, by up to 10%. The four barriers for electrons all join silicon to alloys with at most 35% germanium, so those in germanium-rich or tin alloys are unchecked, as are junctions of germanium with its tin alloys, the (110) face and the gaps.", "properties": {"barrier for holes": {"bar": "met", "least_change_taken_as_resolved": "0.2 eV"}, "barrier for electrons": {"bar": "missed, with only four measured junctions against the six needed, though those were 0.05 eV off on average", "least_change_taken_as_resolved": "0.2 eV"}}}, "limits": "The atoms are at rest and the interfaces abrupt. Each layer is taken as coherent and uniform, whether or not it could be grown so. This method's gaps are mostly too small, by up to about 0.3 eV in cubic III–V compounds, 0.5 in cubic II–VI ones and 0.9 in ZnO, so it can close a narrow gap that is really open. The random cells' standard errors are only from the scatter between them, and their edges aren't known to have converged with their size. A widely spread valley's centre is only a rough stand-in for a band edge, since real states lie below it. It depends a little on how the two programs' energies are matched, and on how far up its levels are counted. Alloys of very unlike anions can have partly localised states above their valence edge. The check against measurements was made without the larger cells, so it doesn't test that step.", "definition": "A barrier is the step in energy that a carrier meets in passing from the first layer into the second, as the mean of the superlattice's two interfaces. For electrons it is the second layer's conduction edge less the first's, and for holes the first layer's valence edge less the second's.", "barriers_eV": {"HSE06": {"electrons": 0.062, "holes": -0.22}, "HSE06 with spin–orbit coupling": {"electrons": 0.062, "holes": -0.229}}, "alignment_as_calculated": "of type II, with electrons in the first layer and holes in the second, whose edges lie 0.65 eV apart, though its smaller barrier is near enough to zero for the method's error to change the type", "first_layer": {"material": "Si0.46875Ge0.40625Sn0.125", "cell": "one special quasirandom structure of 32 atoms, and 4 random cells of 256 for its edges", "unstrained_a_by_Vegards_law_A": 5.658, "mean_strain_in_plane_percent": -0.14, "strain_along_growth_axis_percent": -0.12, "mean_tensile_stress_in_plane_GPa": -0.0, "mean_bond_lengths_A": {"Ge–Ge": 2.457, "Ge–Sn": 2.577, "Si–Ge": 2.414, "Si–Si": 2.373, "Si–Sn": 2.556, "Sn–Sn": 2.699}, "band_gap_eV": {"HSE06": 0.97, "HSE06 with spin–orbit coupling": 0.882}, "standard_errors_of_the_random_cells_mean_eV": {"valence_edge": 0.008, "conduction_edge": 0.002, "gap": 0.009}, "HSE06_valleys_above_conduction_edge_eV": {"Δ": [0.0, 0.0, 0.01], "X": [0.11, 0.11, 0.11], "L": [0.25, 0.25, 0.25, 0.25], "Γ": [0.97]}, "splitting_of_top_two_valence_bands_from_its_parents_under_this_strain_eV": 0.013, "small_cells_own_highest_level_above_the_valence_edge_eV": 0.082, "structure_before_relaxing": {"cell_A": [[7.99, 0.0, 0.0], [0.0, 7.99, 0.0], [0.0, 0.0, 11.331]], "symbols": ["Si", "Si", "Ge", "Si", "Ge", "Si", "Ge", "Ge", "Si", "Sn", "Ge", "Ge", "Si", "Ge", "Si", "Si", "Ge", "Si", "Ge", "Ge", "Ge", "Si", "Si", "Si", "Si", "Si", "Sn", "Sn", "Ge", "Ge", "Si", "Sn"], "positions_A": [[0.0, 0.0, 0.708], [1.998, 0.0, 2.125], [1.998, 1.998, 3.541], [0.0, 1.998, 4.957], [0.0, 0.0, 6.374], [1.998, 0.0, 7.79], [1.998, 1.998, 9.206], [0.0, 1.998, 10.623], [0.0, 3.995, 0.708], [1.998, 3.995, 2.125], [1.998, 5.993, 3.541], [0.0, 5.993, 4.957], [0.0, 3.995, 6.374], [1.998, 3.995, 7.79], [1.998, 5.993, 9.206], [0.0, 5.993, 10.623], [3.995, 0.0, 0.708], [5.993, 0.0, 2.125], [5.993, 1.998, 3.541], [3.995, 1.998, 4.957], [3.995, 0.0, 6.374], [5.993, 0.0, 7.79], [5.993, 1.998, 9.206], [3.995, 1.998, 10.623], [3.995, 3.995, 0.708], [5.993, 3.995, 2.125], [5.993, 5.993, 3.541], [3.995, 5.993, 4.957], [3.995, 3.995, 6.374], [5.993, 3.995, 7.79], [5.993, 5.993, 9.206], [3.995, 5.993, 10.623]]}, "structure_after_relaxing": {"cell_A": [[7.99, 0.0, 0.0], [0.0, 7.99, 0.0], [0.0, 0.0, 11.303]], "symbols": ["Si", "Si", "Ge", "Si", "Ge", "Si", "Ge", "Ge", "Si", "Sn", "Ge", "Ge", "Si", "Ge", "Si", "Si", "Ge", "Si", "Ge", "Ge", "Ge", "Si", "Si", "Si", "Si", "Si", "Sn", "Sn", "Ge", "Ge", "Si", "Sn"], "positions_A": [[-0.0, 0.016, 0.667], [1.924, 0.053, 2.1], [1.949, 1.898, 3.629], [-0.011, 2.003, 4.989], [-0.009, 0.062, 6.419], [1.962, 0.018, 7.832], [2.001, 1.972, 9.227], [-0.026, 1.976, 10.575], [-0.097, 3.995, 0.551], [1.97, 3.966, 2.065], [1.899, 6.116, 3.5], [0.046, 5.991, 5.054], [0.012, 3.942, 6.349], [1.932, 3.969, 7.804], [1.869, 6.01, 9.131], [-0.025, 6.023, 10.569], [3.975, 0.13, 0.773], [6.047, 0.118, 2.017], [6.058, 1.993, 3.517], [4.019, 1.967, 4.974], [4.006, 0.093, 6.549], [6.031, 0.031, 7.834], [5.997, 1.955, 9.201], [4.026, 1.988, 10.553], [4.105, 3.851, 0.653], [6.034, 3.859, 1.975], [6.078, 5.975, 3.382], [3.938, 6.026, 5.027], [3.986, 3.905, 6.465], [6.058, 3.96, 7.804], [6.116, 6.031, 9.102], [4.012, 5.992, 10.558]]}}, "second_layer": {"material": "Ge", "cell": "four atoms", "unstrained_a_by_Vegards_law_A": 5.65, "mean_strain_in_plane_percent": 0.0, "strain_along_growth_axis_percent": 0.0, "mean_tensile_stress_in_plane_GPa": -0.0, "mean_bond_lengths_A": {"Ge–Ge": 2.447}, "band_gap_eV": {"HSE06": 0.812, "HSE06 with spin–orbit coupling": 0.716}, "HSE06_valleys_above_conduction_edge_eV": {"L": [-0.0, -0.0, 0.0, 0.0], "Γ": [0.09], "Δ": [0.24, 0.24, 0.24], "X": [0.44, 0.44, 0.44]}, "r2SCAN_splitting_of_top_two_valence_bands_eV": 0.0, "structure_before_relaxing": {"cell_A": [[3.995, 0.0, 0.0], [0.0, 3.995, 0.0], [0.0, 0.0, 5.65]], "symbols": ["Ge", "Ge", "Ge", "Ge"], "positions_A": [[0.0, 0.0, 0.706], [1.998, 0.0, 2.119], [1.998, 1.998, 3.531], [0.0, 1.998, 4.944]]}, "structure_after_relaxing": {"cell_A": [[3.995, 0.0, 0.0], [0.0, 3.995, 0.0], [0.0, 0.0, 5.65]], "symbols": ["Ge", "Ge", "Ge", "Ge"], "positions_A": [[0.0, 0.0, 0.706], [1.998, 0.0, 2.119], [1.998, 1.998, 3.531], [0.0, 1.998, 4.944]]}}, "superlattice_before_relaxing": {"cell_A": [[7.99, 0.0, 0.0], [0.0, 7.99, 0.0], [0.0, 0.0, 33.904]], "symbols": ["Si", "Si", "Ge", "Si", "Ge", "Si", "Ge", "Ge", "Si", "Sn", "Ge", "Ge", "Si", "Ge", "Si", "Si", "Ge", "Si", "Ge", "Ge", "Ge", "Si", "Si", "Si", "Si", "Si", "Sn", "Sn", "Ge", "Ge", "Si", "Sn", "Si", "Si", "Ge", "Si", "Si", "Sn", "Ge", "Ge", "Ge", "Si", "Ge", "Ge", "Si", "Si", "Sn", "Sn", "Ge", "Ge", "Ge", "Ge", "Ge", "Ge", "Ge", "Ge", "Ge", "Ge", "Ge", "Ge", "Ge", "Ge", "Ge", "Ge", "Ge", "Ge", "Ge", "Ge", "Ge", "Ge", "Ge", "Ge", "Ge", "Ge", "Ge", "Ge", "Ge", "Ge", "Ge", "Ge", "Ge", "Ge", "Ge", "Ge", "Ge", "Ge", "Ge", "Ge", "Ge", "Ge", "Ge", "Ge", "Ge", "Ge", "Ge", "Ge"], "positions_A": [[7.99, 0.016, 0.667], [1.924, 0.053, 2.1], [1.949, 1.898, 3.629], [7.979, 2.003, 4.989], [7.981, 0.062, 6.419], [1.962, 0.018, 7.832], [2.001, 1.972, 9.227], [7.964, 1.976, 10.575], [7.894, 3.995, 0.551], [1.97, 3.966, 2.065], [1.899, 6.116, 3.5], [0.046, 5.991, 5.054], [0.012, 3.942, 6.349], [1.932, 3.969, 7.804], [1.869, 6.01, 9.131], [7.966, 6.023, 10.569], [3.975, 0.13, 0.773], [6.047, 0.118, 2.017], [6.058, 1.993, 3.517], [4.019, 1.967, 4.974], [4.006, 0.093, 6.549], [6.031, 0.031, 7.834], [5.997, 1.955, 9.201], [4.026, 1.988, 10.553], [4.105, 3.851, 0.653], [6.034, 3.859, 1.975], [6.078, 5.975, 3.382], [3.938, 6.026, 5.027], [3.986, 3.905, 6.465], [6.058, 3.96, 7.804], [6.116, 6.031, 9.102], [4.012, 5.992, 10.558], [7.99, 0.016, 11.97], [1.924, 0.053, 13.403], [1.949, 1.898, 14.932], [7.979, 2.003, 16.292], [7.894, 3.995, 11.853], [1.97, 3.966, 13.368], [1.899, 6.116, 14.803], [0.046, 5.991, 16.357], [3.975, 0.13, 12.076], [6.047, 0.118, 13.32], [6.058, 1.993, 14.82], [4.019, 1.967, 16.277], [4.105, 3.851, 11.956], [6.034, 3.859, 13.277], [6.078, 5.975, 14.685], [3.938, 6.026, 16.33], [7.99, 7.99, 17.661], [1.998, 7.99, 19.073], [1.998, 1.998, 20.486], [7.99, 1.998, 21.898], [7.99, 7.99, 23.311], [1.998, 7.99, 24.723], [1.998, 1.998, 26.136], [7.99, 1.998, 27.548], [7.99, 7.99, 28.961], [1.998, 7.99, 30.373], [1.998, 1.998, 31.786], [7.99, 1.998, 33.198], [7.99, 3.995, 17.661], [1.998, 3.995, 19.073], [1.998, 5.993, 20.486], [7.99, 5.993, 21.898], [7.99, 3.995, 23.311], [1.998, 3.995, 24.723], [1.998, 5.993, 26.136], [7.99, 5.993, 27.548], [7.99, 3.995, 28.961], [1.998, 3.995, 30.373], [1.998, 5.993, 31.786], [7.99, 5.993, 33.198], [3.995, 7.99, 17.661], [5.993, 7.99, 19.073], [5.993, 1.998, 20.486], [3.995, 1.998, 21.898], [3.995, 7.99, 23.311], [5.993, 7.99, 24.723], [5.993, 1.998, 26.136], [3.995, 1.998, 27.548], [3.995, 7.99, 28.961], [5.993, 7.99, 30.373], [5.993, 1.998, 31.786], [3.995, 1.998, 33.198], [3.995, 3.995, 17.661], [5.993, 3.995, 19.073], [5.993, 5.993, 20.486], [3.995, 5.993, 21.898], [3.995, 3.995, 23.311], [5.993, 3.995, 24.723], [5.993, 5.993, 26.136], [3.995, 5.993, 27.548], [3.995, 3.995, 28.961], [5.993, 3.995, 30.373], [5.993, 5.993, 31.786], [3.995, 5.993, 33.198]]}, "superlattice_after_relaxing": {"cell_A": [[7.99, 0.0, 0.0], [0.0, 7.99, 0.0], [0.0, 0.0, 33.904]], "symbols": ["Si", "Si", "Ge", "Si", "Ge", "Si", "Ge", "Ge", "Si", "Sn", "Ge", "Ge", "Si", "Ge", "Si", "Si", "Ge", "Si", "Ge", "Ge", "Ge", "Si", "Si", "Si", "Si", "Si", "Sn", "Sn", "Ge", "Ge", "Si", "Sn", "Si", "Si", "Ge", "Si", "Si", "Sn", "Ge", "Ge", "Ge", "Si", "Ge", "Ge", "Si", "Si", "Sn", "Sn", "Ge", "Ge", "Ge", "Ge", "Ge", "Ge", "Ge", "Ge", "Ge", "Ge", "Ge", "Ge", "Ge", "Ge", "Ge", "Ge", "Ge", "Ge", "Ge", "Ge", "Ge", "Ge", "Ge", "Ge", "Ge", "Ge", "Ge", "Ge", "Ge", "Ge", "Ge", "Ge", "Ge", "Ge", "Ge", "Ge", "Ge", "Ge", "Ge", "Ge", "Ge", "Ge", "Ge", "Ge", "Ge", "Ge", "Ge", "Ge"], "positions_A": [[8.0, 0.057, 0.7], [1.934, 0.04, 2.112], [1.972, 1.898, 3.62], [7.975, 2.004, 4.955], [7.977, 0.074, 6.404], [1.959, 0.019, 7.813], [2.001, 1.973, 9.202], [7.963, 1.976, 10.548], [7.895, 3.945, 0.596], [1.981, 3.98, 2.081], [1.88, 6.118, 3.52], [0.036, 5.992, 5.067], [0.008, 3.934, 6.332], [1.928, 3.969, 7.783], [1.865, 6.011, 9.105], [7.966, 6.025, 10.539], [3.972, 0.029, 0.756], [6.039, 0.121, 2.012], [6.022, 1.994, 3.511], [4.014, 1.965, 4.989], [4.007, 0.086, 6.543], [6.031, 0.034, 7.821], [5.996, 1.957, 9.181], [4.025, 1.992, 10.522], [4.095, 3.967, 0.637], [6.013, 3.861, 1.976], [6.092, 5.979, 3.376], [3.944, 6.028, 5.01], [3.986, 3.912, 6.455], [6.059, 3.959, 7.786], [6.118, 6.03, 9.078], [4.01, 5.99, 10.526], [7.989, 0.013, 11.936], [1.929, 0.054, 13.355], [1.941, 1.893, 14.884], [7.974, 1.98, 16.249], [7.895, 3.999, 11.816], [1.967, 3.966, 13.329], [1.911, 6.122, 14.752], [0.049, 6.011, 16.281], [3.976, 0.132, 12.034], [6.044, 0.113, 13.278], [6.066, 1.994, 14.764], [4.024, 1.97, 16.198], [4.103, 3.851, 11.923], [6.037, 3.862, 13.233], [6.059, 5.973, 14.645], [3.929, 6.015, 16.307], [7.975, 8.03, 17.669], [1.977, 8.038, 19.109], [1.97, 1.995, 20.569], [7.984, 2.003, 21.979], [7.988, 7.973, 23.342], [2.004, 7.984, 24.74], [2.001, 2.0, 26.148], [7.997, 1.999, 27.566], [8.003, 7.983, 28.97], [2.004, 7.971, 30.397], [2.005, 2.0, 31.765], [7.996, 1.976, 33.153], [8.013, 3.956, 17.632], [1.98, 3.942, 19.112], [1.998, 5.991, 20.471], [7.996, 5.987, 21.904], [7.992, 4.012, 23.351], [2.005, 4.001, 24.743], [2.003, 5.99, 26.154], [7.994, 5.99, 27.559], [7.988, 4.001, 28.979], [1.996, 4.012, 30.389], [1.996, 5.987, 31.846], [7.965, 6.017, 33.254], [4.015, 8.106, 17.771], [6.02, 8.015, 19.136], [6.023, 2.013, 20.541], [4.003, 2.001, 21.925], [4.001, 7.983, 23.321], [5.989, 7.981, 24.747], [5.992, 1.996, 26.156], [3.991, 2.002, 27.57], [3.985, 7.982, 28.964], [5.99, 7.985, 30.349], [5.987, 1.969, 31.768], [3.99, 1.999, 33.182], [3.979, 3.875, 17.719], [6.015, 3.97, 19.072], [5.997, 5.978, 20.488], [3.994, 5.987, 21.897], [3.997, 4.0, 23.328], [5.989, 4.003, 24.749], [5.99, 5.992, 26.161], [3.994, 5.989, 27.563], [3.998, 4.004, 28.985], [5.995, 4.001, 30.403], [5.996, 6.024, 31.795], [4.022, 5.991, 33.242]]}, "run_times": ["r²SCAN+rVV10 relaxation of the 32-atom cell in our DFT code (32 atoms): 14 s on 16 vCPUs (AMD EPYC).", "HSE06 levels of the 32-atom cell in our DFT code (32 atoms): 27 s on 16 vCPUs (AMD EPYC).", "r²SCAN+rVV10 relaxation of a random cell of 256 atoms in our DFT code, 4 runs (256 atoms): 194 to 222 s each on 32 vCPUs (AMD EPYC).", "HSE06 levels of a random cell of 256 atoms in our DFT code, 4 runs (256 atoms): 19 to 22 s each on one H200."]}